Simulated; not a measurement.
{"formula": "CaTa2O6", "space_group": "Pnma", "property": "relaxed structure and ground state", "method": {"name": "PBE+D3", "program": "dft", "in_general": "The crystal is relaxed with density functional theory in a plane-wave PAW code, using PBE+D3, with spin. That is PBE, a GGA functional, with the D3(BJ) correction for dispersion forces. DFT starts from a learned potential's guess (PET-MAD or PET-OMat) where that lies near the starting structure, and from the starting structure too where the guess goes far. A few collinear magnetic orders are tried wherever a moment survives, and the relaxation keeps the starting symmetry unless such an order lowers it. All this is at 0 K, for perfectly ordered crystals, without zero-point energy, spin–orbit coupling or a Hubbard U."}, "structure": {"cell": {"a": 11.124, "b": 7.523, "c": 5.364}, "sites": [["Ca", "4c", 0.0416, 0.25, 0.0421], ["Ta", "8d", 0.1412, 0.5058, 0.538], ["O", "4c", 0.1454, 0.25, 0.447], ["O", "4c", 0.3781, 0.25, 0.1664], ["O", "8d", 0.0244, 0.5418, 0.2698], ["O", "8d", 0.2119, 0.0621, 0.8719]], "relaxed_in": "PBE+D3", "starting_structure": "a measured one from the Crystallography Open Database", "before_relaxation": {"space_group": "Pnma", "cell": {"a": 11.068, "b": 7.505, "c": 5.378}, "sites": [["Ca", "4c", 0.042, 0.25, 0.04], ["Ta", "8d", 0.1412, 0.5056, 0.5376], ["O", "4c", 0.146, 0.25, 0.467], ["O", "4c", 0.378, 0.25, 0.162], ["O", "8d", 0.024, 0.535, 0.275], ["O", "8d", 0.213, 0.049, 0.883]]}}, "values": {"volume_Å3_per_atom": 12.47, "density_g_per_cm3": 7.37, "formation_energy_eV_per_atom": -3.054, "band_gap_eV": 3.65, "least_direct_gap_eV": 3.65, "magnetic_order": "none"}, "measured": ["Measured at an unlisted temperature: a = 11.068 Å, b = 7.505 Å and c = 5.378 Å (Acta Chemica Scandinavica, 1963; COD 9012587). The relaxed volume is 0.5% larger. In the measured cell, the relaxed fractional coordinates put every atom within 0.12 Å of its measured place."], "notes_on_the_results": {"notes": ["Relaxed CaTa₂O₆: space group Pnma, 36 atoms in the primitive cell, 12.47 Å³ per atom, 7.37 g/cm³", "Neighbours: Ca has 8 O at 2.40 to 2.53 Å. Ta has 6 O at 1.91 to 2.14 Å [TaO₆ octahedron, uneven bonds, angles 79 to 101°]. O1 has 2 Ta at 1.99 Å (151° apart) and 1 Ca at 2.46 Å. O2 has 2 Ta at 1.97 Å (137° apart) and 1 Ca at 2.40 Å. O3 has 2 Ta at 1.96 and 2.14 Å (101° apart) and 2 Ca at 2.41 and 2.52 Å. O4 has 2 Ta at 1.91 and 2.02 Å (134° apart) and 1 Ca at 2.53 Å. The shortest Ta–Ta distance is 3.17 Å, Ca–Ta 3.47 Å and Ca–Ca 3.90 Å.", "Formation energy: −3.054 eV per atom, from fcc Ca (space group Fm-3m), bcc Ta (space group Im-3m) and O₂ molecules.", "Magnetism: no moments survive from a start with parallel spins.", "Band gap (PBE+D3): 3.65 eV, direct, at Γ. The valence bands are as high at a point near k = (0, 0.25, 0), to within 0.01 eV. Here k is in the reciprocal axes of the conventional cell."]}, "run_times": {"this_calculation": ["The learned potential PET-MAD, first guess at the structure, which DFT may not use (36 atoms): 13 s on 4 vCPUs (AMD EPYC).", "PBE+D3 single point, 2 runs (36 atoms): 15 s (96 k-points) and 55 s (24 k-points, spin-polarised) on 4 vCPUs.", "PBE+D3 relaxation (36 atoms, 24 k-points, 8 steps): 21 s on 16 vCPUs (AMD EPYC).", "PBE+D3 single point with band energies (36 atoms, 24 k-points, bands at 57 k-points): 12 s on 16 vCPUs (AMD EPYC).", "PBE+D3 single point with band energies (36 atoms, 24 k-points, bands at 11 k-points): 33 s on 4 vCPUs (Intel Xeon).", "s-dftd3, D3 dispersion energies at several volumes (36 atoms): 1 s on 4 vCPUs (AMD EPYC).", "Together these used 17 vCPU-minutes."]}}